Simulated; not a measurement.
{"formula": "MnRh4CuIn2", "space_group": "P4/mmm", "property": "orbital make-up of the electronic states", "method": {"name": "r²SCAN, with Löwdin's projections of the states", "program": "our DFT code", "known_error": "In our tests on 61 crystals, our DFT code and VASP agreed within 0.05 eV on a centre and 1 point on a share nine times in ten, but another choice of orbitals often changes a share by 10 to 60% of itself, and typically moves a centre by 0.1 eV, or by 0.3 for an early metal's d and 0.7 for a metal's p."}, "notes": ["Our DFT code projects the states on free atoms' orbitals, made orthogonal by Löwdin's method, and our own script averages over energy, so counts and shares are approximate.", "A shell's centre is the mean energy of the middle 80% of its filled states, over all its element's atoms, and its marks are the means around their 10% and 90% points. Its count includes its share of the bonds, so a formally empty shell has one too.", "Energies are from the Fermi level, and states are counted down to −12 eV, or −17 for In 5s and In 5p. A shell may have gaps between its marks, so its centre is a mean and needn't be a level. Weight in a distant band can pull a mark far out, and the centre too.", "Densities of states are of both spins, and are converged to about 5%, except beside narrow peaks and in dips. Those at the Fermi level are averaged over about 0.1 eV, so beside a steep edge they take in its tail.", "The rest of the states lies in shells that aren't named, such as most elements' outer s, or in no orbital, as between the atoms. Most metals' empty p shells aren't projected on, so their neighbours' counts and shares take in part of that weight.", "These states are calculated without spin–orbit coupling, which would split In 5p.", "The remaining notes are on the crystal's structure and ground state.", "A non-collinear magnetic order, of which none was calculated, may be lower.", "r²SCAN can give a metal moments that are too large, or that the real one lacks, and can choose the wrong order."], "structure": {"cell": {"a": 4.385, "c": 6.21}, "sites": [["Mn", "1a", 0, 0, 0], ["Rh", "4i", 0, 0.5, 0.2518], ["Cu", "1d", 0.5, 0.5, 0.5], ["In", "1b", 0, 0, 0.5], ["In", "1c", 0.5, 0.5, 0]], "relaxed_in": "r²SCAN", "starting_structure": "a calculated one from the Open Quantum Materials Database"}, "values": {"filled_shells": {"Mn 3d": {"electrons_per_atom": 5.4, "centre_eV": -2.84, "lower_mark_eV": -4.3, "upper_mark_eV": -1.1}, "Rh 4d": {"electrons_per_atom": 8.5, "centre_eV": -2.14, "lower_mark_eV": -4.1, "upper_mark_eV": -0.6}, "Cu 3d": {"electrons_per_atom": 9.7, "centre_eV": -2.16, "lower_mark_eV": -3.4, "upper_mark_eV": -0.8}, "In 5s": {"electrons_per_atom": 1.1, "centre_eV": -6.32, "lower_mark_eV": -7.9, "upper_mark_eV": -2.0}, "In 5p": {"electrons_per_atom": 2.2, "centre_eV": -3.48, "lower_mark_eV": -5.6, "upper_mark_eV": -1.1}}, "states_at_the_fermi_level_per_eV_per_atom": 0.57, "mean_states_per_eV_per_atom_in_ranges_from_the_fermi_level": {"−1.5 to 0 eV": 1.41, "−0.3 to 0 eV": 0.72, "0 to 0.3 eV": 0.48, "0 to 1.5 eV": 0.37}, "shares_at_the_fermi_level_percent": {"Rh 4d": 75, "In 5p": 6, "Cu 3d": 6, "Mn 3d": 6, "In 5s": 2, "the rest": 5}, "states_at_the_fermi_level_per_eV_per_atom_of_its_element": {"Mn 3d": 0.27, "Rh 4d": 0.85, "Cu 3d": 0.28, "In 5s": 0.034, "In 5p": 0.15}}, "ground_state": {"method": "r²SCAN", "program": "our DFT code", "energy_above_hull_meV_per_atom": 30, "magnetic_order": "antiferromagnetic"}, "notes_on_the_results": {"notes": ["Within 1.5 eV of the Fermi level the density of states, per eV and atom and averaged over about 0.1 eV, is highest (2.62) at the lower end of that range. Within 1.5 eV of the Fermi level it is lowest (0.20) at +0.60 eV."]}, "run_times": {"this_property": ["Our DFT code, r²SCAN single point with density of states (16 atoms, 200 k-points, 1,215-point k-mesh for the density of states, spin-polarised): 69 s on 16 vCPUs (AMD EPYC)."]}}